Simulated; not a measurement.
{"formula": "CaPtF6", "space_group": "R-3", "property": "band gap", "method": {"name": "HSE06, without phonons or spin–orbit coupling, but for the values that name the coupling", "program": "dft", "known_error": "We have no test on such crystals, and in our tests on nine compounds of Pd, Pt or Ir without moments, none an oxide, fluoride or chloride, HSE06 missed the measured gap by 0.3 eV on average, either way."}, "notes": ["If this gap lies between the filled and the empty d levels of Pt, excitations within that shell can absorb light far below it.", "The change that spin–orbit coupling makes to the gap is from HSE06 made self-consistent with it.", "Coordinates of k are in the reciprocal axes of the conventional cell."], "values": {"band_gap_eV": 4.97, "gap_type": "direct", "valence_top_at": "zone-boundary point k = (0, 0.5, 1)", "conduction_bottom_at": "zone-boundary point k = (0, 0.5, 1)", "least_direct_gap_eV": 4.97, "band_gap_with_spin_orbit_eV": 4.72, "gap_type_with_spin_orbit": "indirect", "least_direct_gap_with_spin_orbit_eV": 4.78}, "structure": {"cell": {"a": 5.227, "c": 14.859}, "sites": [["Ca", "3a", 0, 0, 0], ["Pt", "3b", 0, 0, 0.5], ["F", "18f", 0.0328, 0.3677, 0.2437]], "relaxed_in": "r²SCAN", "starting_structure": "a measured one from the Crystallography Open Database"}, "ground_state": {"method": "r²SCAN", "program": "dft", "energy_above_hull_meV_per_atom": 0, "band_gap_eV": 3.25, "band_gap_with_spin_orbit_eV": 2.99, "magnetic_order": "none"}, "notes_on_the_results": {"notes": ["The valence bands are as high at the zone-boundary point k = (0.5, 0, 0.5), to within 0.01 eV."]}, "run_times": {"this_property": ["HSE06 single point with band energies, 2 runs (8 atoms, 50 k-points): 9 s (bands at 2 k-points) and 16 s (bands at 3 k-points) on 16 vCPUs (AMD EPYC).", "HSE06+SOC single point with band energies (8 atoms, 50 k-points, bands at 2 k-points): 36 s on 16 vCPUs (AMD EPYC).", "Together these used 16 vCPU-minutes."]}}